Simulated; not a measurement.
{"formula": "TiNbAu6", "space_group": "C2/m", "property": "relaxed structure and formation energy", "method": {"name": "r²SCAN", "program": "our DFT code", "known_error": "On alloys and other crystals with few anions or none in our tests, it missed measured formation enthalpies by 0.05 eV per atom and volumes by 1.5% on average. Its competing phases and elements may have used any of our builds. Put on one zero, their energies agreed within 0.13 meV per atom in nine of ten, but about one magnetic run in fifty ended in another state."}, "notes": ["A learned potential took the relaxation's first steps, and DFT finished it. No distortion of lower symmetry was looked for, except any that an order of spins or orbitals brings, so the crystal may be unstable against one.", "The values with spin–orbit coupling rest on a further run, with no atom moved and the spins started along c. All the others leave it out. In our tests on six compounds, our DFT code and VASP differed by 0.01 eV per atom on average in the coupling's effect on the formation energy.", "The hull is built from a list of measured and predicted phases of these elements, in the same method. Most of those were relaxed by a learned potential and then loosely by DFT, which in a few left the potential's cell as it was.", "In our tests the cohesive energies of 22 transition metals missed by 0.4 eV per atom on average, and a compound carries its elements' errors in proportion.", "The states at the Fermi level are averaged over about 0.1 eV.", "A label such as Au1 counts that element's sites, in the structure's order.", "The formation energy is relative to ω-Ti (lower in r²SCAN than its usual form), bcc Nb and fcc Au.", "Our list of phases has no other structure of this formula, so none was compared."], "caution": "Some of these results are doubtful; see the notes after them.", "structure": {"cell": {"a": 8.652, "b": 4.285, "c": 8.647, "beta": 120.72}, "sites": [["Ti", "2a", 0, 0, 0], ["Nb", "2d", 0, 0.5, 0.5], ["Au", "4i", 0.1239, 0, 0.372], ["Au", "4i", 0.2492, 0, 0.7489], ["Au", "4i", 0.3742, 0, 0.1226]], "relaxed_in": "r²SCAN", "before_relaxation": {"source": "a calculated one from the Alexandria database", "space_group": "C2/m", "cell": {"a": 8.666, "b": 4.34, "c": 8.66, "beta": 119.81}, "sites": [["Ti", "2a", 0, 0, 0], ["Nb", "2d", 0, 0.5, 0.5], ["Au", "4i", 0.1234, 0, 0.3714], ["Au", "4i", 0.2492, 0, 0.7482], ["Au", "4i", 0.3736, 0, 0.1216]]}}, "values": {"formation_energy_eV_per_atom": -0.171, "energy_above_hull_meV_per_atom": 83, "cohesive_energy_eV_per_atom": 4.13, "band_gap_eV": 0.0, "states_at_fermi_level_per_eV_per_atom": 0.51, "unenhanced_sommerfeld_coefficient_mJ_per_K2_per_mol_of_atoms": 1.2, "density_g_per_cm3": 15.94, "volume_Å3_per_atom": 17.22, "magnetic_order": "antiferromagnetic", "kind_of_order_is_decided_in_this_method": true, "net_moment_μB_per_formula_unit": 0.0, "formation_energy_with_spin_orbit_eV_per_atom": -0.203, "band_gap_with_spin_orbit_eV": 0.0, "states_at_fermi_level_with_spin_orbit_per_eV_per_atom": 0.51, "dimensions_of_bonding": 3, "is_polar": false, "nearest_neighbours_Å": {"Ti–Au": 2.82, "Au–Au": 2.84, "Nb–Au": 2.85}, "neighbours": {"Ti": "12 Au at 2.82 to 3.03 Å [cuboctahedron]", "Nb": "12 Au (2 at 2.85, 6 at 2.86 and 4 at 3.02 Å) [cuboctahedron]", "Au1": "1 Ti at 2.82 Å, 8 Au at 2.84 to 3.05 Å and 3 Nb (1 at 2.85 and 2 at 2.86 Å) [cuboctahedron]", "Au2": "8 Au (4 at 2.84, 1 at 2.85 and 3 at 2.86 Å), 2 Nb at 3.02 Å and 2 Ti at 3.03 Å [cuboctahedron]", "Au3": "8 Au at 2.84 to 3.02 Å, 3 Ti (2 at 2.84 and 1 at 2.85 Å) and 1 Nb at 2.86 Å [cuboctahedron]"}, "lowest_mixture_of_other_formulas": [{"formula": "TiAu4", "space_group": "I4/m", "share_of_atoms": 0.625, "formation_energy_eV_per_atom": -0.305, "structure_is_from": "the Materials Project"}, {"formula": "NbAu2", "space_group": "P6/mmm", "share_of_atoms": 0.375, "formation_energy_eV_per_atom": -0.168, "structure_is_from": "the Materials Project"}], "energy_above_that_mixture_meV_per_atom": 83}, "notes_on_the_results": {"notes": ["Only some starts reach its moments, and DFT often gives such a metal moments that the real one lacks, so this one's may not be real."]}, "run_times": {"relaxation_and_ground_state": ["The learned potential PET-MAD, first guess at the structure, which DFT may not use (8 atoms): 14 s on 4 vCPUs (Intel Xeon).", "Our DFT code, r²SCAN single point, 6 runs (8 atoms): from 11 s (256 k-points, light settings) to 30 s (256 k-points, spin-polarised, light settings) on 4 vCPUs (AMD EPYC), summing to 1.9 min.", "Our DFT code, r²SCAN single point, 8 runs: from 11 s (8 atoms, 675 k-points) to 30 s (16 atoms, 360 k-points, spin-polarised) on 16 vCPUs, summing to 2.6 min.", "Our DFT code, r²SCAN relaxation, 4 runs (spin-polarised): from 21 s (8 atoms, 324 k-points, 5 steps) to 43 s (8 atoms, 288 k-points, 8 steps) on 16 vCPUs (AMD EPYC), summing to 2.4 min.", "Our DFT code, r²SCAN single point with band energies (16 atoms, 360 k-points, bands at 258 k-points, spin-polarised): 57 s on 16 vCPUs (AMD EPYC).", "Our DFT code, r²SCAN single point with density of states (16 atoms, 64 k-points, 512-point k-mesh for the density of states, spin-polarised): 40 s on 16 vCPUs (AMD EPYC).", "Our DFT code, r²SCAN+SOC single point with density of states (16 atoms, 64 k-points, 512-point k-mesh for the density of states): 2.3 min on 16 vCPUs (AMD EPYC).", "Together these used 2.5 vCPU-hours."]}}